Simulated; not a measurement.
{"formula": "SnVS3", "space_group": "Pnma", "property": "plasma frequency and Fermi velocity", "method": {"name": "r²SCAN+rVV10", "program": "The DFT code and BoltzTraP2 26.3.1", "known_error": "In our tests on 28 metals, its plasma frequencies missed the measured ones by 13% in the median and were mostly too high, most of all in the magnets Fe and FeSn, at 1.7 and 2.6 times the measured."}, "notes": ["BoltzTraP2 interpolated the bands from 245 irreducible k-points. The sums over the Fermi surface are at 300 K, without spin–orbit coupling. The plasma frequency is Drude's, unscreened. All electrons are taken to have one mean free path λ, which isn't calculated. Correlations that make electrons heavier are left out.", "These are the figures of the magnetic order that is given, and can change much with that order.", "The remaining notes are on the crystal's structure and ground state.", "Without a U, r²SCAN+rVV10 can turn an insulating sulfide or selenide with moments into a metal, as r²SCAN did GaV₄S₈ in our tests, though most such metals had no gap in HSE06 either.", "r²SCAN+rVV10 can give a metal moments that are too large, or that the real one lacks, and can choose the wrong order."], "structure": {"cell": {"a": 8.552, "b": 3.621, "c": 13.01}, "sites": [["Sn", "4c", 0.0292, 0.25, 0.1599], ["V", "4c", 0.1471, 0.25, 0.5366], ["S", "4c", 0.0045, 0.25, 0.3885], ["S", "4c", 0.1812, 0.25, 0.9832], ["S", "4c", 0.2728, 0.25, 0.7055]], "relaxed_in": "r²SCAN+rVV10", "starting_structure": "a calculated one from the Alexandria database"}, "values": {"plasma_frequency_eV": 1.6, "rms_fermi_velocity_1e5_m_per_s": 2.22, "resistivity_times_mean_free_path_1e-16_ohm_m2": 48.3, "lowest_plasma_frequency_eV": 1.28, "highest_plasma_frequency_eV": 2.09, "resistivity_times_mean_free_path_along_best_axis_1e-16_ohm_m2": 30.9, "resistivity_times_mean_free_path_along_worst_axis_1e-16_ohm_m2": 67.9, "spin_polarisation_of_current_percent": 27}, "ground_state": {"method": "r²SCAN+rVV10", "program": "dft", "energy_above_hull_meV_per_atom": 92, "magnetic_order": "ferromagnetic"}, "notes_on_the_results": {"notes": ["The plasma frequency is 2.09 eV along b, 1.28 along c and 1.28 along a, with a root mean square of 1.60.", "The resistivity times λ is 30.9 × 10⁻¹⁶ Ω m² along b, 66.7 along c and 67.9 along a, with a harmonic mean of 48.3.", "The mean plasma frequency is 1.27 eV for the majority spin and 0.96 eV for the minority spin, which add in squares. In these sums the two spins have 0.33 and 0.07 states per eV and atom, with root-mean-square velocities of 1.94 and 3.27 × 10⁵ m/s. With one relaxation time, the current's spin polarisation is 27%, in favour of the majority spin."]}, "run_times": {"this_property": ["r²SCAN+rVV10 single point with band energies, 5 runs (20 atoms, 216 k-points, spin-polarised): from 39 s (bands at 48 k-points) to 2.2 min (bands at 320 k-points) on 16 vCPUs (AMD EPYC), summing to 7.0 min.", "BoltzTraP2, band interpolation and Boltzmann transport, 3 runs (20 atoms, 14 bands): from 4 s (48 irreducible k-points) to 5 s (245 irreducible k-points) on 4 vCPUs (AMD EPYC), summing to 13 s.", "Together these used 1.9 vCPU-hours."]}}